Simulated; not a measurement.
{"film": "Mo", "face": "Mo(110)", "precursor": "MoO2F2", "co_reactants": ["Al(CH3)3"], "about": "A calculated cycle of thermal atomic layer deposition (ALD), in growth on one face of the film itself, so it says nothing of nucleation on another material. Its values are calculated, and use a measurement only where they say so. The precursor and the process may never have been tried, and volatility wasn't calculated. * marks an adsorbed species, (g) a gas and (s) a solid. Formulas show which atoms are joined, and no multiple bonds.", "caveat": "In rev-vdW-DF2's tests of this slab with Cl, CO and an adatom, a finer k-mesh than the energies' moved an energy of adsorption by up to 0.03 eV (1.5%), a wider cell (where the site was the same) by 0.02 eV (0.8%), and more held layers by 0.02 eV (0.9%), where the percentages are of those energies' mean size.", "series": ["Thermal ALD on Mo(110) with Al(CH3)3, in which the metal's precursor changes", "Thermal ALD on Mo(110) from MoO2F2, in which the co-reactant changes", "Thermal ALD from MoO2F2 and Al(CH3)3, in which the film or its face changes"], "conditions": "MoO2F2 at 10 Pa for 2 s, then Al(CH3)3 at 100 Pa for 10 s, each followed by 5 s in vacuum. Single Al(CH3)3 units are in equilibrium with larger molecules, which are taken to land as such units with no barrier.", "method": {"slab": "The slab was cut from the crystal at rev-vdW-DF2's lattice (a = 3.149 Å), and is 6.7 Å thick, with its lowest 50% of atoms held.", "dft": "Plane-wave PAW DFT in our DFT code. Each adsorbed fragment and each step was calculated alone on a slab about 11 to 14 Å wide. Learned potentials proposed poses and paths, and rev-vdW-DF2 gave the structures and the adsorbates' harmonic vibrations. r²SCAN+rVV10, optB88-vdW and RPBE are single points on those. optB88-vdW is close kin to rev-vdW-DF2, so their agreement shows little. RPBE has no dispersion, and can leave a molecule unbound on those structures, which acts as a false barrier to its landing, so its kinetics means little for bulky precursors.", "network": "The steps were listed by rule: the loss of each ligand, the scissions of small fragments, chosen transfers of H and of ligands, and the ways to volatile products. A step outside that list may be faster. A metal complex or silane that any of our cycles doses is taken only in the pose in which it lands, even where a step makes it on the face. Some have a form that is lower by 0.2 to about 2 eV, so such a step can be far too slow. No step here joins C* to C2*, which can matter. The co-reactant by itself runs on all this cycle's steps, which depend on the precursor's ligands, so its own deposit, and whether growth counts as self-limited, can differ greatly between cycles on one face.", "rates": "Harmonic transition-state theory, on the adsorbates' own modes less a saddle's lowest, with those under 50 cm⁻¹ raised to that, and ideal gases with their full entropy. There's no tunnelling, and equivalent paths count once. Diffusion and a molecule's landing in its adsorbed state are assumed to have no barrier. An atom joins or leaves a solid, with no barrier, as a bare adatom. On a flat face a lone one usually lies well above the solid, so the last ligand may leave more easily at a real step or island. A metal atom can also do so with one of the face's O, as at a kink, and in a further run with one halogen. Either can give etching, which may or may not be real. Where DFT's layers of a compound film's own elements, or of Al or Zn, gather into islands, atoms also pass straight between those and the solids, which can speed etching as well as growth, though a step's values are a lone adatom's. Other atoms first have to leave theirs.", "simulation": "Our own mean-field rate equations, with 15 sites a nm² and nothing fitted to measurements, ran from the clean face for up to 100 cycles. Residues can go on building up for thousands, so even a growth that isn't marked as still changing may later fall, or stop. By-products never return, one with a metal, Si or B but no C or H leaves no faster than its vapour pressure in that functional allows (where it isn't also a reactant, and the calculated solids and 100 Pa of O2 can make it up; RPBE's is often many powers of ten above the others', and can give false etching), and the face keeps its structure. In a cycle, residues stay on top and block the face, and a solid that their chemical potentials favour is only noted. The precursor was also run by itself, on the steps that all its cycles on this face share, and once more with its metal's carbides, nitrides, oxides and phosphides free to grow and one atomic layer of the film within reach. Any carbon of its own can also become graphite, with no barrier, in a third such run, and in no other. In those three its own O, and its N except on a nitride, are crowded as its other fragments are. No other solid has a surface of its own, so the model can miss the growth of an oxide that ends a real window. The cycles ended sooner only where they repeated exactly, or were very slow to integrate. Any others are marked as still changing if their deposit varied by over 5% plus 0.005 atoms a nm² in the last 30, unless they swing. A swing's mean can depend on the time steps. Bare foreign adatoms that are under 1e-20 a site name no solid, unless the face also holds islands of them, or bare carbon chains.", "crowding": "A fragment's binding weakens as in DFT's layers of it, or of one with the same two or more atoms other than H, and steeply beyond the densest, which a small cell can make too sharp for a large ligand. Any other, and NH3, is raised by the layer's spreading pressure times its van der Waals footprint, and if it's volatile by at most its binding. Any attraction in DFT's layers is left out, unless single atoms gather into islands. A gas with a calculated vapour pressure counts as volatile above 1e-4 Pa, a sharp switch that can itself start or stop the growth. Only this cycle's own layers lend their curves, so another cycle on this face may crowd the same fragment differently. A molecule that may lie on top of the layer takes almost no room, so one that evaporates slowly can pile up past a layer. A metal complex's saddle is raised as its reactants are, and any other by the mean of its two sides. There are no hydrogen bonds between unlike species, so NH3 and H2O are hindered too much. In 5678 of our rev-vdW-DF2 calculations of a fragment or a saddle in a layer of another, made after this rule was chosen, the mean rise was 0.52 eV, and 0.80 eV by this rule, whose mean error was 0.50 eV (77% of the rises' mean size). 40% of those layers were of O, CO, Cl or F, and 75% on pure metals. A full layer can jam, since a step's products need their whole size in it, which can give a false lack of growth. Growth can be very sensitive to those sizes: making one residue 7% smaller cut one cycle's a hundredfold, and giving fragments that differ only in H their own sizes, in place of one, moved some onsets by over 200 K, in several functionals alike. The model also assumes that H crowds only H, that bare metal atoms crowd only each other, that a co-reactant's own O, N, halogen, Si, B, Al or Zn species crowd only each other (but for O beside a halide or oxide precursor), and that all the rest crowd each other. In DFT's layers those groups do crowd each other. The assumption stands in for a real layer's defects and for reactions on top of it, so the groups' amounts can add up to more than a real face holds. One further run has a single group."}, "checks_against_measurements": ["This model missed our pass mark against published processes (70% of each outcome right, and temperatures within 50 K, better than guessing their median and 75% in order). So did an earlier version, whose cases guided its changes. It ran at its own doses, on flat faces, and is fitted to no case, but wasn't built blind to any. Growth counted, self-limited or not, at any temperature that the paper tried, unless one foreign solid stayed favoured. The figures are rev-vdW-DF2's. Its new cases are too few for a pass. Of 6 processes that grew the metal, it grew it in 3, but all of those are just old cases with one more dose. In 6 that grew an oxide or a nitride, it grew no metal, but nothing else either. For 7 precursors, its temperatures of decomposition were a mean 219 K from the published ones (42% of the absolute temperature; +162 K with its sign), or 120 K (23%; +40 K) if their carbon can become graphite, against 85 K for guessing their median. Many of the published ones are only upper bounds, and one is disputed. On the old cases, which are no test of the changes, it grew the metal in 19 of the 24 that did (RPBE in 4, and rev-vdW-DF2 in 2 if every adsorbate crowds every other), and wrongly in 3 of the 11 that didn't. It was off by 78 K (16%; +58 K) in 18 lowest reported temperatures of growth, against 47 K for guessing, and by 267 K (50%; +255 K) in 8 of decomposition, or 126 K (24%; +37 K) with graphite, against 86 K. Temperatures outside 50 to 650 °C count as those ends, and without graphite 9 of the 15 precursors didn't decompose below 650 °C. Most of the processes that grew the metal burn the ligands of Ru, Rh or Ir, and none confirms the model's growth from a chloride, or of a silicide or an aluminide.", "Against the tabulated enthalpies of 26 whole reactions of 12 precursors (halides, carbonyls and RuO₄), for each molecule of precursor, the mean absolute error was 1.57 eV (47% of the mean size) in rev-vdW-DF2, 1.59 (47%) in r²SCAN+rVV10, 1.94 (57%) in optB88-vdW and 1.76 (52%) in RPBE. Every one was too far uphill in every method, so the methods' spread doesn't show this error. VASP repeated three of them in all but RPBE, and was a further 0.05 to 0.36 eV uphill (2% to 13% of the error). In rev-vdW-DF2, 93 differences between them of over 0.3 eV (5.1 on average) were 15% off, and 95% had the right sign. So rev-vdW-DF2 missed our pass mark (0.5 eV and 15%). For 3 that burn two precursors' ligands, the mean absolute error was 5.53 eV (8.9% of the mean size) in rev-vdW-DF2, 4.46 (7.1%) in r²SCAN+rVV10, 5.67 (9.1%) in optB88-vdW and 4.88 (7.8%) in RPBE. So rev-vdW-DF2 missed our pass mark (the same).", "Against 15 barriers of small molecules on Ru, Rh, Ir and NiAl, derived from measurements (three are those of functionals that match molecular beams, one of them RPBE), the mean absolute error was 0.41 eV (46% of the mean size) in rev-vdW-DF2, 0.50 (55%) in r²SCAN+rVV10, 0.35 (39%) in optB88-vdW and 0.16 (18%) in RPBE. On average rev-vdW-DF2 put the 7 from the gas 0.56 eV (77%) too low, the 5 splittings on the surface 0.29 eV (31%) too low and the 3 recombinations 0.28 eV (22%) too high. In rev-vdW-DF2, 29 differences between them of over 0.2 eV (0.87 on average) were 58% off, and 86% had the right sign. So rev-vdW-DF2 missed our pass mark (0.2 eV and 25%, with differences under 50% off and 85% right in sign). RPBE met it. Trends between faces are barely tested. No measured case had a halogen, a precursor or a large ligand, or was on Mo or a silicide.", "Against 9 binding energies of H, O and small molecules on Ru, Rh and Ir, derived from measurements, the mean absolute error was 0.33 eV (29% of the mean size) in rev-vdW-DF2, 0.49 (43%) in r²SCAN+rVV10, 0.33 (29%) in optB88-vdW and 0.29 (25%) in RPBE. In rev-vdW-DF2, all of them were too strong. RPBE's error is mostly that of NH₃ and two alkanes, which it binds too weakly or not at all. In rev-vdW-DF2, 7 differences between them of over 0.2 eV (0.61 on average) were 25% off, and 100% had the right sign. So rev-vdW-DF2 missed our pass mark (0.2 eV and 25%, with differences under 50% off and 85% right in sign). Trends between faces are barely tested. No measured case had a halogen, a precursor or a large ligand, or was on Mo or a compound."], "this_network": {"fragments": 78, "steps": {"with a saddle": 127, "with no saddle on their lowest proposed path": 8, "with an estimated top": 9, "dropped, since a fragment of theirs falls apart by itself": 1}, "layers": 14}, "how_steps_are_given": "Each functional's list is the reaction energy and the barrier (electronic, in eV), and log10 of the rate constant per second at 200, 300 and 400 °C. All are for the bare face, and count from reactants that lie apart, so crowding changes them. A rate is the constant times each reactant's coverage, and a landing's is for one site at its dose's pressure. The bonds and the prefactor are rev-vdW-DF2's, and the prefactor goes with the electronic barrier at 300 °C. The lists of fastest steps rank only scissions, chosen transfers and desorption, and not additions or most other reverse steps, which may be faster.", "cycle": {"simulation": "rev-vdW-DF2's at 500 °C", "outcome": "self-limited growth, with solid C favoured", "its last cycle's balance for each Mo atom, to two figures, without traces but with side reactions, which an endless supply of gas can make huge": "3 Al(CH3)3(g) + 2 MoO2F2(g) → Mo(s) + 0.99 MoO2F(g) + 3 AlF(g) + 2 CO(g) + 3 H2(g) + 6.8 CH3(g) + 0.1 CH4(g)", "doubt": "For its gases to leave at 500 °C, the model's crowding has to weaken their binding: MoO2F's by at least 2.3 eV. On a real face they may stay, or react in another way.", "route": "One closed route along that cycle's net flows, for one unit of Mo. Others run beside it, so its net reaction needn't be the balance.", "net": {"reaction": "2 Al(CH3)3(g) + MoO2F2(g) → Mo(s) + 2 AlF(g) + 2 CO(g) + 3 H2(g) + 4 CH3(g)", "electronic energy, and free energy at 200, 300 and 400 °C with each gas at 1 bar, in eV": {"rev-vdW-DF2": [11.86, 5.94, 4.91, 3.88], "r²SCAN+rVV10": [12.31, 6.39, 5.36, 4.33], "optB88-vdW": [11.74, 5.82, 4.79, 3.77], "RPBE": [11.55, 5.63, 4.6, 3.57]}, "agreement": "The functionals agree on the sign at 300 °C, where they differ by up to 0.76 eV, or 15% of its mean size.", "by_other_methods": {"about": "Enthalpy at 298 K, partly from measurement. The gases and the solid's free atoms are in each method, in Gaussians, with rev-vdW-DF2's vibrations. The atoms condense by their elements' measured enthalpies of sublimation (CRC Handbook, 2000), and a compound forms from its elements in rev-vdW-DF2. It has no spin–orbit coupling, whose lowering of a heavy atom would put deposition further downhill. No rate or simulation uses it. Against the tabulated enthalpies of 12 reductions of gaseous halides and oxides by H₂, the mean absolute error was 0.46 eV (20% of the mean size) in ωB97M-V, 0.55 (23%) in ωB97M(2) and 0.35 (15%) in CCSD(T). So ωB97M-V missed our pass mark (0.5 eV and 15%). On the 26 reactions by which the slabs' methods were checked, the mean absolute error was 0.72 eV (21% of the mean size) in ωB97M-V, 0.85 (25%) in ωB97M(2) and 0.32 (9.4%) in CCSD(T). On the 3 that burn ligands, the mean absolute error was 1.68 eV (2.7% of the mean size) in ωB97M-V, 1.68 (2.7%) in ωB97M(2) and 0.32 (2.1%) in CCSD(T) (on the 1 that gave a value). No scored case had Rh or Ir.", "enthalpy_at_25_°C_eV": {"CCSD(T)": 9.19, "ωB97M-V": 9.19, "ωB97M(2)": 9.98}}}, "doses": [{"dose": "MoO2F2", "sum": "MoO2F2(g) + 2 Al* + 2 C* → Mo(s) + 2 AlF(g) + 2 CO(g)", "steps": [{"step": "MoO2F2(g) → MoO2F2*", "rev-vdW-DF2": [-4.05, 0.0, 3.8, 3.8, 3.7], "r²SCAN+rVV10": [-4.54, 0.0, 3.8, 3.8, 3.7], "optB88-vdW": [-4.08, 0.0, 3.8, 3.8, 3.7], "RPBE": [-2.51, 0.0, 3.8, 3.8, 3.7]}, {"step": "MoO2F2* + Al* → MoO2F* + AlF*", "rev-vdW-DF2": [-0.93, 0.12, 11.3, 11.5, 11.6], "r²SCAN+rVV10": [-0.98, 0.1, 11.4, 11.6, 11.7], "optB88-vdW": [-0.93, 0.12, 11.2, 11.4, 11.6], "RPBE": [-1.11, 0.15, 10.9, 11.2, 11.4], "bonds_at_the_saddle": "Mo–F 1.95 Å, F–Al 2.73 Å", "log10_prefactor": 12.5}, {"step": "MoO2F* → MoO2* + F*", "rev-vdW-DF2": [0.08, 0.65, 5.1, 6.3, 7.1], "r²SCAN+rVV10": [0.0, 0.64, 5.2, 6.4, 7.2], "optB88-vdW": [0.06, 0.62, 5.4, 6.5, 7.3], "RPBE": [0.3, 0.79, 3.6, 5.0, 6.1], "bonds_at_the_saddle": "Mo–F 2.57 Å", "log10_prefactor": 12.0}, {"step": "MoO2* → MoO* + O*", "rev-vdW-DF2": [0.02, 10.8, 11.1, 11.3], "r²SCAN+rVV10": [-0.01, 10.8, 11.1, 11.3], "optB88-vdW": [-0.01, 0.15, 11.0, 11.3, 11.5], "RPBE": [-0.07, 0.07, 11.8, 11.9, 12.0], "bonds_at_the_saddle": "Mo–O 3.15 Å", "log10_prefactor": 12.6}, {"step": "MoO* → Mo(s) + O*, as at a kink, with no saddle by assumption", "reaction_energy_eV": {"rev-vdW-DF2": -1.58, "r²SCAN+rVV10": -1.63, "optB88-vdW": -1.51, "RPBE": -1.52}}, {"step": "Al* + F* → AlF*", "rev-vdW-DF2": [-0.67, 0.47, 8.1, 9.0, 9.6], "r²SCAN+rVV10": [-0.62, 0.63, 6.4, 7.6, 8.4], "optB88-vdW": [-0.66, 0.47, 8.1, 9.0, 9.6], "RPBE": [-0.95, 0.46, 8.2, 9.1, 9.7], "bonds_at_the_saddle": "Al–F 2.32 Å", "log10_prefactor": 13.1}, {"step": "AlF* → AlF(g)", "times": "2", "rev-vdW-DF2": [2.54, 2.54, -10.8, -6.3, -3.1], "r²SCAN+rVV10": [3.03, 3.03, -16.0, -10.6, -6.8], "optB88-vdW": [2.49, 2.49, -10.2, -5.8, -2.7], "RPBE": [2.29, 2.29, -8.2, -4.1, -1.3], "log10_prefactor": 16.0}, {"step": "C* + O* → CO*", "times": "2", "rev-vdW-DF2": [1.73, 2.56, -13.8, -9.0, -5.7], "r²SCAN+rVV10": [1.88, 2.79, -16.1, -11.0, -7.4], "optB88-vdW": [1.71, 2.54, -13.5, -8.8, -5.5], "RPBE": [1.4, 2.42, -12.3, -7.8, -4.7], "bonds_at_the_saddle": "C–O 1.88 Å", "log10_prefactor": 13.5}, {"step": "CO* → CO(g)", "times": "2", "rev-vdW-DF2": [1.97, 1.97, -4.7, -1.1, 1.4], "r²SCAN+rVV10": [2.17, 2.17, -6.7, -2.8, -0.1], "optB88-vdW": [1.91, 1.91, -4.0, -0.5, 1.8], "RPBE": [1.45, 1.45, 0.9, 3.5, 5.3], "log10_prefactor": 16.2}]}, {"dose": "Al(CH3)3", "sum": "2 Al(CH3)3(g) → 2 Al* + 3 H2(g) + 4 CH3(g) + 2 C*", "steps": [{"step": "Al(CH3)3(g) → Al(CH3)3*", "times": "2", "rev-vdW-DF2": [-1.86, 0.0, 5.0, 4.9, 4.9], "r²SCAN+rVV10": [-2.17, 0.0, 5.0, 4.9, 4.9], "optB88-vdW": [-1.77, 0.0, 5.0, 4.9, 4.9], "RPBE": [-0.57, 0.0, 4.7, 3.7, 3.1]}, {"step": "Al(CH3)3* → Al(CH3)2* + CH3*", "times": "2", "note": "Its lowest proposed path had no saddle. Any further barrier is the height of a pose on that path over the lowest one.", "rev-vdW-DF2": [-0.53, 0.0, 13.0, 13.1, 13.1], "r²SCAN+rVV10": [-0.52, 0.0, 13.0, 13.1, 13.1], "optB88-vdW": [-0.49, 0.0, 13.0, 13.1, 13.1], "RPBE": [-0.64, 0.0, 13.0, 13.1, 13.1], "log10_prefactor": 13.1}, {"step": "Al(CH3)2* → Al(CH3)* + CH3*", "times": "2", "note": "Its lowest proposed path had no saddle. Any further barrier is the height of a pose on that path over the lowest one.", "rev-vdW-DF2": [-0.7, 0.0, 13.0, 12.9, 12.8], "r²SCAN+rVV10": [-0.75, 0.0, 13.0, 13.1, 13.1], "optB88-vdW": [-0.63, 0.05, 12.1, 12.1, 12.1], "RPBE": [-0.6, 0.11, 11.5, 11.6, 11.6], "log10_prefactor": 12.9}, {"step": "Al(CH3)* → Al* + CH3*", "times": "2", "rev-vdW-DF2": [-0.12, 0.66, 4.5, 5.7, 6.5], "r²SCAN+rVV10": [-0.14, 0.69, 4.3, 5.5, 6.3], "optB88-vdW": [-0.03, 0.72, 4.0, 5.2, 6.1], "RPBE": [0.33, 1.0, 0.9, 2.7, 4.0], "bonds_at_the_saddle": "Al–C 2.18 Å", "log10_prefactor": 11.5}, {"step": "CH3* → CH2* + H*", "times": "2", "rev-vdW-DF2": [-0.24, 0.65, 7.5, 8.5, 9.2], "r²SCAN+rVV10": [-0.32, 0.68, 7.2, 8.2, 9.0], "optB88-vdW": [-0.21, 0.69, 7.1, 8.2, 8.9], "RPBE": [-0.2, 0.69, 7.2, 8.2, 9.0], "bonds_at_the_saddle": "C–H 1.59 Å", "log10_prefactor": 14.3}, {"step": "CH2* → CH* + H*", "times": "2", "rev-vdW-DF2": [-0.77, 11.3, 11.5, 11.6], "r²SCAN+rVV10": [-0.85, 0.16, 11.4, 11.5, 11.7], "optB88-vdW": [-0.77, 0.2, 11.0, 11.2, 11.4], "RPBE": [-0.75, 0.18, 11.2, 11.4, 11.5], "bonds_at_the_saddle": "C–H 1.51 Å", "log10_prefactor": 13.0}, {"step": "CH3* → CH3(g)", "times": "4", "rev-vdW-DF2": [2.68, 2.68, -11.1, -6.3, -2.9], "r²SCAN+rVV10": [2.65, 2.65, -10.8, -6.0, -2.7], "optB88-vdW": [2.58, 2.58, -10.0, -5.3, -2.1], "RPBE": [2.04, 2.04, -4.3, -0.7, 1.9], "log10_prefactor": 17.3}, {"step": "CH* → C* + H*", "times": "2", "rev-vdW-DF2": [-0.01, 1.11, 2.3, 4.2, 5.5], "r²SCAN+rVV10": [-0.03, 1.18, 1.5, 3.5, 4.9], "optB88-vdW": [0.04, 1.17, 1.6, 3.6, 5.0], "RPBE": [0.16, 1.24, 0.9, 3.0, 4.5], "bonds_at_the_saddle": "C–H 1.53 Å", "log10_prefactor": 13.9}, {"step": "2 H* → H2*, with no saddle by assumption", "times": "3", "note": "Many starts of H2* fell apart as they relaxed on the learned potential PET-MAD, so the simulation lets it split and rejoin with no saddle, beside any path that has one. DFT didn't test that.", "reaction_energy_eV": {"rev-vdW-DF2": 1.01, "r²SCAN+rVV10": 1.13, "optB88-vdW": 0.99, "RPBE": 0.95}}, {"step": "H2* → H2(g)", "times": "3", "rev-vdW-DF2": [0.4, 0.4, 10.5, 11.1, 11.6], "r²SCAN+rVV10": [0.49, 0.49, 9.5, 10.3, 10.9], "optB88-vdW": [0.35, 0.35, 11.0, 11.6, 11.9], "RPBE": [0.21, 0.21, 12.6, 12.8, 13.0], "log10_prefactor": 14.7}]}]}, "competing_reactions": {"fastest_steps_of_each_reactant_and_ligand": {"MoO2F2*": [{"step": "MoO2F2* → MoOF2* + O*, with no saddle by assumption", "note": "Many starts of MoO2F2* fell apart as they relaxed on the learned potential PET-MAD, so the simulation lets it split and rejoin with no saddle, beside any path that has one. DFT didn't test that.", "reaction_energy_eV": {"rev-vdW-DF2": -0.38, "r²SCAN+rVV10": -0.44, "optB88-vdW": -0.4, "RPBE": -0.38}}, {"step": "MoO2F2* + Al* → MoO2F* + AlF*", "values": "as above"}, {"step": "MoO2F2* → MoOF2* + O*", "rev-vdW-DF2": [-0.38, 0.22, 10.5, 10.9, 11.2], "r²SCAN+rVV10": [-0.44, 0.19, 10.8, 11.2, 11.4], "optB88-vdW": [-0.4, 0.18, 10.9, 11.2, 11.4], "RPBE": [-0.38, 0.19, 10.8, 11.2, 11.4], "bonds_at_the_saddle": "Mo–O 2.65 Å", "log10_prefactor": 12.8}, {"step": "MoO2F2* → MoO2F2(g)", "rev-vdW-DF2": [4.05, 4.05, -24.8, -17.4, -12.2], "r²SCAN+rVV10": [4.54, 4.54, -30.0, -21.7, -15.9], "optB88-vdW": [4.08, 4.08, -25.1, -17.6, -12.4], "RPBE": [2.51, 2.51, -8.3, -3.8, -0.7], "log10_prefactor": 18.3}], "Al(CH3)3*": [{"step": "Al(CH3)3* → Al(CH3)2* + CH3*", "values": "as above"}, {"step": "Al(CH3)3* + MoO2F2* → Al(CH3)3F* + MoO2F*", "note": "Its top isn't a converged saddle, but is held where a learned potential's was. In DFT further bonds parted beyond its top.", "rev-vdW-DF2": [-0.1, 0.47, 8.3, 9.2, 9.8], "r²SCAN+rVV10": [-0.13, 0.41, 8.9, 9.7, 10.3], "optB88-vdW": [-0.16, 0.44, 8.7, 9.5, 10.1], "RPBE": [-0.19, 0.76, 5.2, 6.6, 7.6], "log10_prefactor": 13.3}, {"step": "Al(CH3)3* → Al(CH3)3(g)", "rev-vdW-DF2": [1.86, 1.86, -0.5, 2.9, 5.3], "r²SCAN+rVV10": [2.17, 2.17, -3.8, 0.2, 3.0], "optB88-vdW": [1.77, 1.77, 0.4, 3.7, 6.0], "RPBE": [0.57, 0.57, 13.0, 13.1, 13.1], "log10_prefactor": 19.3}], "CH3*": [{"step": "CH3* → CH2* + H*", "values": "as above"}, {"step": "CH3* + O* → CH2* + OH*", "rev-vdW-DF2": [0.88, 1.38, -0.5, 1.8, 3.5], "r²SCAN+rVV10": [0.85, 1.44, -1.2, 1.3, 3.1], "optB88-vdW": [0.91, 1.45, -1.3, 1.2, 3.0], "RPBE": [0.91, 1.44, -1.2, 1.3, 3.1], "bonds_at_the_saddle": "C–H 1.57 Å, H–O 1.21 Å", "log10_prefactor": 14.0}, {"step": "CH3* → CH3(g)", "values": "as above"}]}, "the_precursor_alone": {"about": "One dose and purge of the precursor on the clean face at 400 °C, in rev-vdW-DF2's simulation.", "gases_given_off_less_taken_up_per_nm2": {"MoO2F2(g)": -9.6, "MoOF4(g)": 4.5, "MoOF3(g)": 0.37, "MoF5(g)": 0.014}, "left_on_each_nm2": {"O*": 14}, "doubt": "For its gases to leave at 400 °C, the model's crowding has to weaken their binding: MoOF4's by at least 1.1 eV and MoOF3's by at least 1.5 eV. On a real face they may stay, or react in another way.", "one_of_its_routes": "MoO2F2(g) → 1/2 Mo(s) + 1/2 MoOF4(g) + 3/2 O*", "steps": [{"step": "MoO2F2(g) → MoO2F2*", "values": "as above"}, {"step": "MoO2F2* → MoOF2* + O*, with no saddle by assumption", "values": "as above"}, {"step": "MoOF2* → MoF2* + O*", "times": "1/2", "rev-vdW-DF2": [-0.71, 0.24, 9.9, 10.3, 10.6], "r²SCAN+rVV10": [-0.76, 0.24, 9.9, 10.4, 10.7], "optB88-vdW": [-0.73, 0.22, 10.1, 10.5, 10.8], "RPBE": [-0.63, 0.23, 10.0, 10.4, 10.7], "bonds_at_the_saddle": "Mo–O 2.72 Å", "log10_prefactor": 12.4}, {"step": "MoF2* → MoF* + F*", "times": "1/2", "rev-vdW-DF2": [0.3, 0.93, 4.0, 5.7, 6.9], "r²SCAN+rVV10": [0.25, 0.94, 3.9, 5.6, 6.8], "optB88-vdW": [0.3, 0.93, 4.0, 5.7, 7.0], "RPBE": [0.15, 0.79, 5.5, 6.9, 8.0], "bonds_at_the_saddle": "Mo–F 2.29 Å", "log10_prefactor": 13.9}, {"step": "MoF* → Mo* + F*", "times": "1/2", "rev-vdW-DF2": [0.16, 0.58, 6.5, 7.6, 8.3], "r²SCAN+rVV10": [0.12, 0.62, 6.1, 7.2, 8.0], "optB88-vdW": [0.13, 0.55, 6.8, 7.8, 8.5], "RPBE": [0.41, 0.72, 5.0, 6.3, 7.3], "bonds_at_the_saddle": "Mo–F 2.80 Å", "log10_prefactor": 12.7}, {"step": "MoOF2* + F* → MoOF3*", "times": "1/2", "rev-vdW-DF2": [0.16, 0.6, 5.6, 6.7, 7.5], "r²SCAN+rVV10": [0.23, 0.61, 5.5, 6.6, 7.5], "optB88-vdW": [0.16, 0.58, 5.9, 6.9, 7.7], "RPBE": [0.0, 0.64, 5.2, 6.4, 7.2], "bonds_at_the_saddle": "Mo–F 2.38 Å", "log10_prefactor": 12.0}, {"step": "MoOF3* + F* → MoOF4*, with no saddle by assumption", "times": "1/2", "note": "Many starts of MoOF4* fell apart as they relaxed on the learned potential PET-MAD, so the simulation lets it split and rejoin with no saddle, beside any path that has one. DFT didn't test that.", "reaction_energy_eV": {"rev-vdW-DF2": 0.59, "r²SCAN+rVV10": 0.57, "optB88-vdW": 0.61, "RPBE": 0.79}}, {"step": "MoOF4* → MoOF4(g)", "times": "1/2", "rev-vdW-DF2": [3.61, 3.61, -20.1, -13.5, -8.9], "r²SCAN+rVV10": [4.19, 4.19, -26.3, -18.6, -13.3], "optB88-vdW": [3.7, 3.7, -21.1, -14.4, -9.7], "RPBE": [2.01, 2.01, -3.1, 0.5, 3.0], "log10_prefactor": 18.2}, {"step": "Mo* → Mo(s)", "times": "1/2", "reaction_energy_eV": {"rev-vdW-DF2": -1.12, "r²SCAN+rVV10": -1.18, "optB88-vdW": -1.03, "RPBE": -0.99}}]}, "by_thermodynamics": {"about": "Each reactant's most favourable overall reaction by itself or with the film, whatever its rate, among the calculated solids and this network's gases, by rev-vdW-DF2's free energy at 300 °C.", "MoO2F2": {"reaction": "1/4 Mo(s) + MoO2F2(g) → 3/4 MoO2(s) + 1/2 MoOF4(g)", "electronic energy, and free energy at 200, 300 and 400 °C with each gas at 1 bar, in eV": {"rev-vdW-DF2": [-1.27, -0.66, -0.54, -0.43], "r²SCAN+rVV10": [-1.52, -0.92, -0.8, -0.68], "optB88-vdW": [-1.39, -0.78, -0.66, -0.55], "RPBE": [-0.26, 0.34, 0.46, 0.58]}, "agreement": "The functionals disagree on the sign at 300 °C, where they differ by up to 1.26 eV, or 205% of its mean size."}, "Al(CH3)3": {"reaction": "9 Mo(s) + Al(CH3)3(g) → Mo3Al(s) + 3 Mo2C(s) + 9/2 H2(g)", "electronic energy, and free energy at 200, 300 and 400 °C with each gas at 1 bar, in eV": {"rev-vdW-DF2": [-1.52, -3.78, -4.08, -4.39], "r²SCAN+rVV10": [-1.05, -3.31, -3.6, -3.91], "optB88-vdW": [-1.21, -3.47, -3.77, -4.08], "RPBE": [-0.38, -2.64, -2.94, -3.25]}, "agreement": "The functionals agree on the sign at 300 °C, where they differ by up to 1.14 eV, or 32% of its mean size."}}, "decomposition_in_the_gas": {"method": "Single points in Gaussian bases in our DFT code, on PBE0-D3(BJ) structures, for the single steps that a search with the learned potential OrbMol-v2 found likeliest. Saddles have transition-state theory's rates, and bonds that break without one a ceiling, from rejoining at every collision. The rates are for 10 Pa of the vapour in 100 Pa of N2, and are forward ones alone, so less is lost where the products rejoin. Surfaces, chains and routes of several steps aren't counted, and can be far faster. Against 5 measured rates of silanes' and aluminium alkyls' eliminations at high pressure, the rates were off by a mean factor of 18.1 in ωB97M-V, 19.8 in PBE0-D3(BJ) and 86.0 in r²SCAN-D4. As free-energy barriers, in ωB97M-V, 8 differences between them of over 0.2 eV (0.68 on average) were 29% off, and 100% had the right sign. So ωB97M-V missed our pass mark (tenfold, with differences under 50% off and 85% right in sign). No transition metal's rate was checked, nor the slowing at low pressure. These rates aren't in the simulation.", "MoO2F2": {"fastest_at_400_°C": "MoO2F2 → MoO2F + F", "log10 of a ceiling on the calculated channels' forward rate per second at 200, 300 and 400 °C": {"ωB97M-V": [-42.4, -32.4, -25.4], "PBE0-D3(BJ)": [-42.2, -32.2, -25.2], "r²SCAN-D4": [-44.9, -34.4, -27.0], "ωB97M(2)": [-42.9, -32.7, -25.7], "CCSD(T)": [-42.1, -32.1, -25.1]}}, "Al(CH3)3": {"fastest_at_400_°C": "Al(CH3)3 → Al(CH3)2 + CH3", "log10 of a ceiling on the calculated channels' forward rate per second at 200, 300 and 400 °C": {"ωB97M-V": [-21.6, -14.8, -9.9], "PBE0-D3(BJ)": [-18.9, -12.6, -8.1], "r²SCAN-D4": [-17.6, -11.4, -7.1], "ωB97M(2)": [-21.1, -14.3, -9.6], "CCSD(T)": [-20.3, -13.7, -9.0]}}}}, "simulated_growth": {"about": "Simulated every 25 °C. Growth is the metal's atoms a nm² in the last cycle, and counts from 0.15. It's unlimited, as in chemical vapour deposition, if it's over 30 or if a dose of the precursor by itself still deposits over a quarter as much after 200 to 1,900 s of it, on the shared steps, which lack any traps or routes that this cycle's add. That deposit may then still be changing, by tenfold or more. What one reactant deposits otherwise is named at about that share, and etching is a net loss of the metal. Such rates assume an endless supply of gas. Self-limited growth needn't be saturated, since the cycle may clear the residues that stop a reactant by itself. A window is where growth is self-limited, the metal's share of the deposit is within 9 at.% of the film's, the precursor doesn't go on depositing with its residues, and no foreign solid is named. One is named only if it's favoured at the end of every dose (in unlimited growth, of the precursor's), among the elements and the incomplete set of compounds, nearly all binary, that were calculated. The face also has to hold over one atom a nm² of each of its foreign elements, even if only in whole ligands, so a solid may be favoured within a window too. Of several, the one that gains most for each of its atoms is named, though another may be more stable. Where the cycles swing, and no solid passes that test in all of them, one that passes it in over half of them is named. All four functionals put every checked deposition from a halide, a carbonyl or RuO4 too far uphill, by about half of its enthalpy's mean size, so a lack of growth, or etching, may be false even where they agree.", "doubt": "AlF or AlF3 or MoO2F leaves as fast as its vapour pressure in the model allows at 475 to 575 °C in rev-vdW-DF2; 425 to 475 and 525 to 625 °C in r²SCAN+rVV10; 500 to 575 °C in optB88-vdW. That rate is an upper bound, and the pressure can be several powers of ten off, so any etching, onset or end of growth there is unsure. Near or below the simulated amounts of O*, DFT's layers rebuild the face or react, so their saturation is unsure, and a real face may go on reacting.", "rev-vdW-DF2": {"outcomes": {"50 to 200 °C": "no growth of Mo, with solid C favoured", "225 to 450 °C": "no growth of Mo, with solid Al2O3 favoured", "475 °C": "no growth of Mo, with solid C favoured", "500 to 525 °C": "self-limited growth, with solid C favoured", "550 °C": "self-limited growth, with solid Al2O3 favoured", "575 to 625 °C": "self-limited growth", "650 °C": "self-limited growth, with solid Al2O3 favoured"}, "°C": [100, 150, 200, 250, 300, 350, 400], "Mo in a cycle": [0, 0, 0, 0, 0, 0.011, 0.034], "Mo from the precursor alone": [0, 0.013, 0, 0, 0, 0, 0], "still_changing_in_the_last_cycle": "400 °C", "at_400_°C_where_the_cycles_give_no_growth": {"left_on_each_nm2": {"Al*": 11, "C2*": 6.3, "AlO*": 5.4, "C*": 0.83}, "most_limiting_step": "None was confirmed. Making C* + O* → CO* ten times faster both ways raises the growth a few cycles later from 0.03 to 0.06, the most of 17 tried that pile up no residue, but that gain fades. Over the last 20 of 200 more cycles the mean growth is 0.021 with that haste, and 0.017 without. No other step was followed so long."}}, "r²SCAN+rVV10": {"outcomes": {"50 to 200 °C": "no growth of Mo, with solid C favoured", "225 to 450 °C": "no growth of Mo, with solid Al2O3 favoured", "475 to 625 °C": "self-limited growth, with solid Al2O3 favoured", "650 °C": "no growth of Mo, with solid Al2O3 favoured"}, "°C": [100, 150, 200, 250, 300, 350, 400], "Mo in a cycle": [0, 0, 0, 0, 0, 0, 0.016], "Mo from the precursor alone": [0, 0, 0.015, 0, 0, 0, 0], "still_changing_in_the_last_cycle": "125, 250 and 475 to 525 °C", "where_the_layer_swings_from_cycle_to_cycle_so_that_the_last_ones'_mean_is_given": "625 °C", "at_400_°C_where_the_cycles_give_no_growth": {"left_on_each_nm2": {"Al*": 14, "O*": 10, "AlO*": 4.5, "AlF*": 2.5}, "most_limiting_step": "The face is still slowly filling with F and O, of which the doses remove less than they bring."}}, "optB88-vdW": {"outcomes": {"50 to 225 °C": "no growth of Mo, with solid C favoured", "250 to 400 °C": "no growth of Mo, with solid Al2O3 favoured", "425 to 500 °C": "self-limited growth, with solid Al2O3 favoured", "525 °C": "self-limited growth, with solid C favoured", "550 to 650 °C": "self-limited growth, with solid Al2O3 favoured"}, "°C": [100, 150, 200, 250, 300, 350, 400], "Mo in a cycle": [0, 0, 0, 0, 0, 0.017, 0.11], "Mo from the precursor alone": [0, 0.007, 0.0098, 0, 0, 0, 0], "still_changing_in_the_last_cycle": "400 to 425 °C", "at_400_°C_where_the_cycles_give_no_growth": {"left_on_each_nm2": {"Al*": 11, "AlO*": 5.4, "C2*": 4.9, "O*": 3.6}, "most_limiting_step": "None was confirmed. Making C* + O* → CO* ten times faster both ways raises the growth a few cycles later from 0.11 to 0.4, the most of 16 tried that pile up no residue, but that gain fades. Over the last 20 of 200 more cycles the mean growth is 0.074 with that haste, and 0.068 without. No other step was followed so long."}}, "RPBE": {"outcomes": {"50 to 250 °C": "no growth of Mo, with solid C favoured", "275 to 450 °C": "no growth of Mo, with solid Al2O3 favoured", "475 to 525 °C": "self-limited growth, with solid Al2O3 favoured", "550 to 575 °C": "self-limited growth, with solid C favoured", "600 to 650 °C": "self-limited growth"}, "°C": [100, 150, 200, 250, 300, 350, 400], "Mo in a cycle": [0, 0, 0, 0, 0, 0.01, 0.059], "Mo from the precursor alone": [0.0082, 0, 0, 0, 0, 0, 0], "still_changing_in_the_last_cycle": "275 and 400 °C", "earlier_cycles_that_did_grow_where_the_last_doesn't,_if_ten_or_more": {"400 °C": 42}, "where_the_layer_swings_from_cycle_to_cycle_so_that_the_last_ones'_mean_is_given": "525 to 575 °C", "at_400_°C_where_the_cycles_give_no_growth": {"left_on_each_nm2": {"O*": 14, "AlO*": 4.5, "Al*": 1.9, "C2*": 0.24}, "most_limiting_step": "C* + O* → CO*, in the dose and purge of Al(CH3)3. Its barrier on the bare face is 2.42 eV. Made ten times faster both ways, it raises the growth a few cycles later from 0.048 to 0.25, the most of 6 tried that pile up no residue. Over the last 20 of 200 more cycles the mean growth is 0.092 with that haste, and 0.013 without."}}, "rev-vdW-DF2, if every adsorbate crowds every other": {"50 to 175 °C": "no growth of Mo", "200 °C": "no growth of Mo, with solid C favoured", "225 °C": "no growth of Mo", "250 to 650 °C": "no growth of Mo, with solid MoO2 favoured"}, "rev-vdW-DF2, if a metal atom can join or leave the film with one halogen, as at a kink": {"50 to 200 °C": "no growth of Mo, with solid C favoured", "225 to 475 °C": "no growth of Mo, with solid Al2O3 favoured", "500 to 525 °C": "self-limited growth, with solid C favoured", "550 to 650 °C": "self-limited growth, with solid Al2O3 favoured"}}, "one_simulated_cycle": {"about": "Cycle 25 of rev-vdW-DF2's simulation at 500 °C, on each nm². Only the largest amounts are given.", "doses": [{"dose": "MoO2F2", "gases_given_off_less_taken_up": {"AlF(g)": 1.2, "MoO2F2(g)": -0.81, "CO(g)": 0.49, "MoO2F(g)": 0.4, "CH3(g)": 0.088, "H2(g)": 0.027, "MoOF2(g)": 0.0059}, "left_after_its_purge": {"Al*": 11, "C2*": 6.3, "AlO*": 5.4, "C*": 1.2, "O*": 0.25}}, {"dose": "Al(CH3)3", "gases_given_off_less_taken_up": {"CH3(g)": 2.7, "Al(CH3)3(g)": -1.2, "H2(g)": 1.2, "CO(g)": 0.33, "CH4(g)": 0.041}, "left_after_its_purge": {"Al*": 12, "C2*": 6.6, "AlO*": 5.3, "C*": 1.2, "Al(CH3)*": 0.11}}]}, "simulated_window_up_to_400_°C": {"rev-vdW-DF2": "none", "r²SCAN+rVV10": "none", "optB88-vdW": "none", "RPBE": "none", "agreement": "No functional has one.", "rev-vdW-DF2, if every adsorbate crowds every other": "none", "rev-vdW-DF2, if a metal atom can join or leave the film with one halogen, as at a kink": "none"}}